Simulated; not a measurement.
{"formula": "Y2AgZn4Al3", "space_group": "P-4m2", "property": "Bader charges", "method": {"name": "r²SCAN, with Bader's analysis of the density", "program": "our DFT code", "known_error": "In our tests on over 100 crystals, our DFT code's and VASP's mean charges of an element differed by 0.01 e in the median, and by about 0.3 e at most, in perchlorates, where our DFT code's match a calculation with all the electrons."}, "notes": ["Sites are numbered by element in the order of the structure's list, and are given only where an element's atoms differ by 0.05 e or more.", "A Bader charge is not an oxidation state: in a salt it's usually smaller, and in an alloy it also counts how the atoms share the space.", "Our own script averages the atoms' charges, and gives any maximum of the density on a bond between two like atoms of a non-metal or metalloid to those atoms.", "Electrons between the atoms, as in an electride, count as an atom's unless the density has a maximum there."], "values": {"mean_charges_e": {"Y": 1.65, "Ag": -0.78, "Zn": -1.18, "Al": 0.73}, "charges_of_unlike_sites_e": {"Zn1": -1.12, "Zn2": -1.11, "Zn3": -1.24, "Al1": 0.84, "Al2": 0.67}, "mean_basin_volumes_Å3": {"Y": 17.0, "Ag": 22.3, "Zn": 21.9, "Al": 14.0}}, "structure": {"cell": {"a": 4.169, "c": 10.695}, "sites": [["Y", "2g", 0, 0.5, 0.256], ["Ag", "1a", 0, 0, 0], ["Zn", "1c", 0.5, 0.5, 0.5], ["Zn", "1d", 0, 0, 0.5], ["Zn", "2g", 0, 0.5, 0.8589], ["Al", "1b", 0.5, 0.5, 0], ["Al", "2g", 0, 0.5, 0.6338]], "relaxed_in": "r²SCAN", "starting_structure": "a calculated one from the Alexandria database"}, "ground_state": {"method": "r²SCAN", "program": "our DFT code", "energy_above_hull_meV_per_atom": 56, "magnetic_order": "none"}, "run_times": {"this_property": ["Our DFT code, r²SCAN single point with Bader charges (10 atoms, 486 k-points): 44 s on 4 vCPUs (AMD EPYC)."]}}